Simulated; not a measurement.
{"title": "GaH(g) + H* → GaH₂*, at a surface N atom on H-covered GaN(000-1)", "sort": "insertion in a surface bond", "process": "epitaxy on GaN from the vapour, or its doping, pretreatment or contamination", "equation": "GaH(g) + H* → GaH₂*", "surface": "H-covered GaN(000-1): the face that ends in N. Three top atoms in four bear H. The site is a surface N atom. In the equation, * marks a group on the surface.", "molecules": ["gallium monohydride"], "series": [{"series": "insertion in a surface bond, as the face changes (reaction: GaH(g) + H* → GaH₂*; crystal: GaN; cover of the other sites: H)", "what_changes": "the face", "here": "(000-1), at a surface N atom, with one top atom in four uncovered"}, {"series": "insertion in a surface bond, as the reaction changes (crystal: GaN; face: (000-1); cover of the other sites: H; at a surface N atom, with one top atom in four uncovered)", "what_changes": "the reaction", "here": "GaH(g) + H* → GaH₂*"}, {"series": "insertion in a surface bond, as the crystal changes (reaction: GaH(g) + H* → GaH₂*; face: (000-1); cover of the other sites: H; at a surface N atom, with one top atom in four uncovered)", "what_changes": "the crystal", "here": "GaN"}], "method": {"slab": "The slab has 8 atomic layers, and was built at the bulk's r²SCAN+rVV10 lattice constants. Its lowest two layers are held, as is the underside's ending of H on three dangling bonds in four and NH₃ on the fourth. The top's reconstruction and cover were chosen, and weren't tested against others. For this record DFT relaxed all but the 45 held atoms of the slab's 126 (Ga₄₈N₅₁H₂₇), in a periodic cell of 11.01 by 11.01 Å at 120° (1.05 nm²) that is 25 Å high.", "dft": "Plane-wave PAW DFT in our DFT code, with a cutoff of 510 eV (around which the plane waves fade out), a 2×2 mesh of k-points shifted from Γ by 0.5 and 0.5 of a step, Gaussian smearing of 0.02 eV and a dipole correction. Each gas is one molecule in a box, at the same cutoff. Structures were converged on r²SCAN+rVV10's own forces, to 0.03 eV/Å unless a doubt says otherwise, by our optimiser, in which a learned potential only chooses the next point. Each energy is then a single point with a search for lower electronic states, magnetic ones included. The values in HSE06-D3(BJ), rev-vdW-DF2, RPBE and ωB97M-V are such single points on r²SCAN+rVV10's structures, and not those methods' own minima or saddles. RPBE has no dispersion term, so can put a state that dispersion binds, as it does a large adsorbed molecule, far too high.", "search": "Paths were searched with the potential PET-MAD (PET-MAD-S 1.6, learned from r²SCAN without spin), with D3(BJ) added. From 1 choice of reacting atoms it relaxed 110 poses with the bonds half made, tried to climb from 16 of them to saddles, and drove the bonds from 10 other starts, and found 15 paths, repeats included. 2 of the lowest paths were then tried in DFT. The record gives one that runs downhill from the gas if there is one, and otherwise the lowest, preferring those without side reactions. Each saddle has a negative curvature in DFT, and was followed down on both sides. A lower path, or another reaction altogether, may exist. Any barrier between the gas and the path's start wasn't searched for in DFT.", "zero_point_terms": "They are harmonic, from the vibrations of 7 atoms at and around the reacting bonds, with all the others held. Each is for r²SCAN+rVV10's own states, and needn't suit a method whose value is between others.", "warnings": "The optimiser's points go through the program's interface for dynamics, which can warn of a trajectory's energy whenever the search jumps to an unrelated structure. A real change of electronic state at a given structure shows against its single point, and is then listed as a doubt."}, "known_errors": ["This sort of step hasn't been checked against measurements. Where 17 of our saddles' energies from the gas were set against experiments, mostly for small molecules on silicon and metals, r²SCAN+rVV10 was off by 0.38 eV on average (70% of their mean size), and too low in 16. On the same structures the error was 0.30 eV (55%) in rev-vdW-DF2, 0.28 eV (51%) in RPBE.", "In 94 random steps of this kind, a second search with two to four times the tries found a path more than 0.1 eV lower, or one with no barrier, in 6, where barriers averaged 1.0 eV. Six slower ones hadn't ended, and neither search can find a mechanism that wasn't among its routes.", "On our structures, mostly of non-metals, VASP's single points repeated 133 of r²SCAN+rVV10's barriers to 0.008 eV on average (1% of their mean size), and 159 reaction energies to 0.012 eV (1%). A finer k-mesh moved such values by under 0.01 eV on average (under 1%), and by 0.17 eV at most.", "Energies are electronic ones, extrapolated to no smearing, with no zero-point, thermal or entropy terms and no spin–orbit coupling. They hold for this slab and coverage, and the slab's size wasn't varied for this case."], "reacting_bonds": {"site_and_mechanism": "the Ga atom enters the N–H bond", "bonds_to_form": ["Ga127–N5", "Ga127–H125"], "bonds_to_break": ["N5–H125"]}, "outcome": "One saddle was found on the path.", "values": [{"quantity": "barrier", "definition": "The energy of the saddle less that of the path's start.", "eV": {"r²SCAN+rVV10": 1.25, "HSE06-D3(BJ)": 1.43, "rev-vdW-DF2": 1.25, "RPBE": 1.24, "ωB97M-V": 1.58}, "agreement": "The slab's 4 methods with dispersion span 0.33 eV, or 26% of r²SCAN+rVV10's value.", "zero_point_term_to_add_eV": {"r²SCAN+rVV10": -0.16}}, {"quantity": "saddle's energy from the gas", "definition": "The energy of the saddle less that of the reactants apart. It's negative where the saddle lies below the gas's level.", "eV": {"r²SCAN+rVV10": -0.34, "HSE06-D3(BJ)": -0.21, "rev-vdW-DF2": -0.08, "RPBE": 0.43, "ωB97M-V": 0.14}, "agreement": "The slab's 4 methods with dispersion disagree on the sign, and span 0.48 eV, or 141% of r²SCAN+rVV10's value. RPBE, without dispersion, has the opposite sign to r²SCAN+rVV10.", "zero_point_term_to_add_eV": {"r²SCAN+rVV10": -0.1}}, {"quantity": "reverse barrier", "definition": "The energy of the saddle less that of the path's end.", "eV": {"r²SCAN+rVV10": 1.45, "HSE06-D3(BJ)": 1.5, "rev-vdW-DF2": 1.28, "RPBE": 1.3, "ωB97M-V": 1.65}, "agreement": "The slab's 4 methods with dispersion span 0.37 eV, or 26% of r²SCAN+rVV10's value.", "zero_point_term_to_add_eV": {"r²SCAN+rVV10": -0.1}}, {"quantity": "adsorption energy", "definition": "The energy of the path's start less that of the reactants apart. It's negative where the gas binds, before it reacts. Only places near the reacting sites were searched.", "eV": {"r²SCAN+rVV10": -1.58, "HSE06-D3(BJ)": -1.64, "rev-vdW-DF2": -1.33, "RPBE": -0.81, "ωB97M-V": -1.44}, "agreement": "The slab's 4 methods with dispersion agree on the sign, and span 0.31 eV, or 20% of r²SCAN+rVV10's value. RPBE, without dispersion, has the same sign as r²SCAN+rVV10.", "zero_point_term_to_add_eV": {"r²SCAN+rVV10": 0.06}}, {"quantity": "reaction energy", "definition": "The energy of the path's end less that of the reactants apart. It's negative where the step releases energy. The product is the minimum in which this path ends, and may not be the lowest.", "eV": {"r²SCAN+rVV10": -1.79, "HSE06-D3(BJ)": -1.71, "rev-vdW-DF2": -1.36, "RPBE": -0.87, "ωB97M-V": -1.5}, "agreement": "The slab's 4 methods with dispersion agree on the sign, and span 0.43 eV, or 24% of r²SCAN+rVV10's value. RPBE, without dispersion, has the same sign as r²SCAN+rVV10.", "zero_point_term_to_add_eV": {"r²SCAN+rVV10": 0.0}}], "rate_constants": {"about": "log₁₀ of rates in s⁻¹ over one saddle at one site, by harmonic transition-state theory. Each takes its method's energies, and r²SCAN+rVV10's quantum vibrations of the atoms that the zero-point terms cover, with those under 50 cm⁻¹ raised to that. The spread is that of the methods with dispersion. It isn't the whole error, since tunnelling, other paths, anharmonic motion and the other atoms' entropy are left out. None is given where a barrier is too low for the theory, or from a molecule that the method binds by under 3kT. They haven't been checked against measurements, and aren't rates of growth or etching.", "tables": [{"of": "From the gas over the saddle. It's for a free site and an ideal gas at 1 Torr, and holds while adsorbed molecules mostly desorb again. None is given where they would mostly fill the site.", "rates": [{"celsius": 700, "log10_per_second": {"r²SCAN+rVV10": null, "HSE06-D3(BJ)": 4.5, "rev-vdW-DF2": 3.8, "RPBE": 1.2, "ωB97M-V": 2.6}}, {"celsius": 900, "log10_per_second": {"r²SCAN+rVV10": null, "HSE06-D3(BJ)": 4.3, "rev-vdW-DF2": 3.8, "RPBE": 1.6, "ωB97M-V": 2.8}}, {"celsius": 1100, "log10_per_second": {"r²SCAN+rVV10": null, "HSE06-D3(BJ)": 4.2, "rev-vdW-DF2": 3.8, "RPBE": 1.9, "ωB97M-V": 2.9}}]}, {"of": "From the path's start over the saddle. The molecule can desorb instead, so this doesn't rank gases by how readily they react.", "rates": [{"celsius": 700, "log10_per_second": {"r²SCAN+rVV10": 7.3, "HSE06-D3(BJ)": 6.3, "rev-vdW-DF2": 7.3, "RPBE": 7.3, "ωB97M-V": 5.6}, "spread_in_decades": 1.7}, {"celsius": 900, "log10_per_second": {"r²SCAN+rVV10": 8.3, "HSE06-D3(BJ)": 7.5, "rev-vdW-DF2": 8.3, "RPBE": 8.3, "ωB97M-V": 6.9}, "spread_in_decades": 1.4}, {"celsius": 1100, "log10_per_second": {"r²SCAN+rVV10": 9.0, "HSE06-D3(BJ)": 8.4, "rev-vdW-DF2": 9.0, "RPBE": 9.1, "ωB97M-V": 7.8}, "spread_in_decades": 1.2}]}, {"of": "Backwards from the path's end over the saddle.", "rates": [{"celsius": 700, "log10_per_second": {"r²SCAN+rVV10": 6.7, "HSE06-D3(BJ)": 6.4, "rev-vdW-DF2": 7.6, "RPBE": 7.4, "ωB97M-V": 5.6}, "spread_in_decades": 2.0}, {"celsius": 900, "log10_per_second": {"r²SCAN+rVV10": 7.9, "HSE06-D3(BJ)": 7.7, "rev-vdW-DF2": 8.7, "RPBE": 8.6, "ωB97M-V": 7.1}, "spread_in_decades": 1.6}, {"celsius": 1100, "log10_per_second": {"r²SCAN+rVV10": 8.8, "HSE06-D3(BJ)": 8.6, "rev-vdW-DF2": 9.4, "RPBE": 9.3, "ωB97M-V": 8.1}, "spread_in_decades": 1.3}]}]}, "notes": ["HSE06-D3(BJ)'s values are less sure, since the program warned of the path's start (dispersion reference change)."], "states": {"about": "All of these are r²SCAN+rVV10's, unless a key names another method. An atom's number is its place in the cell, and a bonded neighbour is any atom within about 1.3 times the sum of the covalent radii, which at a saddle can be a mere contact. Energies count from the surface before the step, with any arriving gas far away. An imaginary wavenumber is from DFT's curvature along a direction that the optimiser's model gave, so its size is a lower limit. Stiff vibrations are the harmonic ones above 1300 cm⁻¹, of the atoms around the reacting bonds alone. A slab's gap and edges are those of the whole thin slab at its k-points, surface states and underside included, so they aren't the material's own. Those points omit Γ, so they can overstate even the slab's gap, and serve only to compare states. Where a molecule has no bound empty level, its LUMO is a state of its box. The dipole is the whole cell's, and is positive where its positive end is on top.", "in_order": [{"state": "the surface before the step", "is": "a minimum", "lengths_Å": {"N5–H125": 1.02}, "stiff_vibrations_per_cm": [3454], "bonded_neighbours_Å": {"N5": "H125 1.02, Ga18 1.94, Ga15 1.96, Ga19 1.96", "H125": "N5 1.02"}, "bader_charges_e": {"N5": -1.47, "H125": 0.35}, "gap_eV": {"r²SCAN+rVV10": 3.11, "HSE06-D3(BJ)": 3.84}, "band_edges_from_the_vacuum_eV": {"r²SCAN+rVV10": {"highest_filled": -4.45, "lowest_empty": -1.34}, "HSE06-D3(BJ)": {"highest_filled": -4.94, "lowest_empty": -1.1}}, "dipole_e_Å": 0.14}, {"state": "the arriving gas", "is": "a molecule of GaH", "stiff_vibrations_per_cm": [1593], "bonded_neighbours_Å": {"Ga127": "H128 1.67"}, "bader_charges_e": {"Ga127": 0.51}, "homo_lumo_gap_eV": {"r²SCAN+rVV10": 3.02, "HSE06-D3(BJ)": 3.52}}, {"state": "the path's start", "is": "a minimum", "energy_eV": -1.58, "lengths_Å": {"Ga127–N5": 3.8, "Ga127–H125": 3.34, "N5–H125": 1.02}, "stiff_vibrations_per_cm": [1383, 3436], "bonded_neighbours_Å": {"N5": "H125 1.02, Ga18 1.94, Ga19 1.95, Ga15 1.97", "H125": "N5 1.02", "Ga127": "H128 1.70, N10 2.09"}, "bader_charges_e": {"N5": -1.48, "H125": 0.35, "Ga127": 0.43, "sum over the atoms from the gas": -0.1}, "gap_eV": {"r²SCAN+rVV10": 2.09, "HSE06-D3(BJ)": 2.64}, "dipole_e_Å": -0.53, "other_bonds_since_the_reactants": "N10–Ga127 formed"}, {"state": "the saddle", "is": "a saddle", "energy_eV": -0.34, "lengths_Å": {"Ga127–N5": 3.08, "Ga127–H125": 1.73, "N5–H125": 1.6}, "angles_deg": {"H125–N5–Ga127": 23, "N5–H125–Ga127": 136}, "imaginary_wavenumber_per_cm": 991, "stiff_vibrations_per_cm": [1762], "bonded_neighbours_Å": {"N5": "Ga18 1.89, Ga19 1.90, Ga15 1.92", "H125": "Ga127 1.73", "Ga127": "H128 1.59, H125 1.73, N10 1.97"}, "bader_charges_e": {"N5": -1.55, "H125": -0.01, "Ga127": 0.86, "sum over the atoms from the gas": 0.43}, "gap_eV": {"r²SCAN+rVV10": 2.31, "HSE06-D3(BJ)": 2.89}, "dipole_e_Å": -0.16, "other_bonds_since_the_reactants": "N10–Ga127 formed"}, {"state": "the path's end", "is": "a minimum", "energy_eV": -1.79, "lengths_Å": {"Ga127–N5": 2.06, "Ga127–H125": 1.56, "N5–H125": 3.0}, "stiff_vibrations_per_cm": [1889, 1914], "bonded_neighbours_Å": {"N5": "Ga18 1.93, Ga19 1.94, Ga15 1.97, Ga127 2.06", "H125": "Ga127 1.56", "Ga127": "H128 1.56, H125 1.56, N5 2.06, N10 2.10"}, "bader_charges_e": {"N5": -1.65, "H125": -0.42, "Ga127": 1.34, "sum over the atoms from the gas": 0.92}, "gap_eV": {"r²SCAN+rVV10": 3.1, "HSE06-D3(BJ)": 3.94}, "dipole_e_Å": -0.24, "other_bonds_since_the_reactants": "N10–Ga127 formed"}]}, "structures": {"about": "Positions in Å of the reacting groups and the atoms that hold them, with the vacuum along +z. The slab is periodic in its plane, so two bonded atoms may be printed a cell apart. The minima and saddles are r²SCAN+rVV10's.", "the path's start": "N5 1.83 3.18 16.64; N10 1.84 6.35 16.67; Ga15 0.95 1.52 16.06; Ga18 3.67 3.18 16.02; Ga19 0.93 4.80 16.03; H125 1.83 3.18 17.66; Ga127 1.76 6.34 18.76; H128 3.46 6.38 18.88", "the saddle": "N5 1.83 3.22 16.70; N10 1.83 6.32 16.68; Ga15 0.99 1.59 16.14; Ga18 3.61 3.17 16.05; Ga19 0.94 4.72 15.97; H125 1.86 4.03 18.08; Ga127 2.04 5.69 18.53; H128 2.59 6.93 19.36", "the path's end": "N5 1.84 3.32 16.74; N10 1.84 6.21 16.73; Ga15 1.00 1.62 16.19; Ga18 3.62 3.19 16.03; Ga19 0.88 4.75 15.85; H125 0.55 4.76 19.03; Ga127 1.89 4.74 18.24; H128 3.24 4.77 19.03"}, "run_times": ["relaxations with the learned potential PET-MAD and D3(BJ) (126 atoms): 21 s on 8 vCPUs (Intel Xeon).", "search for the step's paths with the learned potential PET-MAD and D3(BJ) (128 atoms): 2,174 s on 16 vCPUs (AMD EPYC).", "r²SCAN+rVV10 relaxation in our DFT code, with the learned potential PET-MAD choosing the steps, 2 runs (126 to 128 atoms): 78 to 219 s each on 16 vCPUs (AMD EPYC 9R45, Intel Xeon).", "r²SCAN+rVV10 single point in our DFT code, with a search for lower electronic states, 5 runs (126 to 128 atoms): 154 to 277 s each on 16 vCPUs (AMD EPYC, Intel Xeon).", "r²SCAN+rVV10 relaxation of a molecule in our DFT code, with the learned potential PET-MAD choosing the steps (2 atoms): 13 s on 8 vCPUs (AMD EPYC).", "r²SCAN+rVV10 single point of a molecule in our DFT code, with a search for lower electronic states (2 atoms): 20 s on 8 vCPUs (AMD EPYC).", "r²SCAN+rVV10 search for saddles and their ends in our DFT code, with the learned potential PET-MAD choosing the steps (128 atoms): 2,915 s on 16 vCPUs (Intel Xeon 6975P-C).", "rev-vdW-DF2 single point of a molecule in our DFT code, with a search for lower electronic states (2 atoms): 9 s on 8 vCPUs (AMD EPYC).", "RPBE single point of a molecule in our DFT code, with a search for lower electronic states (2 atoms): 7 s on 8 vCPUs (AMD EPYC).", "HSE06-D3(BJ) single point of a molecule in our DFT code, with a search for lower electronic states (2 atoms): 10 s on 8 vCPUs (AMD EPYC).", "ωB97M-V single point of a molecule in our DFT code, with a search for lower electronic states (2 atoms): 28 s on 8 vCPUs (AMD EPYC).", "rev-vdW-DF2 single point in our DFT code, with a search for lower electronic states (126 atoms): 204 s on 16 vCPUs (Intel Xeon).", "RPBE single point in our DFT code, with a search for lower electronic states (126 atoms): 133 s on 16 vCPUs (Intel Xeon).", "HSE06-D3(BJ) single point in our DFT code, with a search for lower electronic states (126 atoms): 996 s on 16 vCPUs (Intel Xeon).", "ωB97M-V single point in our DFT code, with a search for lower electronic states (126 atoms): 6,765 s on 16 vCPUs (Intel Xeon).", "rev-vdW-DF2 single points on 3 structures in our DFT code, with a search for lower electronic states (128 atoms): 464 s on 16 vCPUs (Intel Xeon).", "RPBE single points on 3 structures in our DFT code, with a search for lower electronic states (128 atoms): 441 s on 16 vCPUs (Intel Xeon).", "HSE06-D3(BJ) single points on 3 structures in our DFT code, with a search for lower electronic states (128 atoms): 5,922 s on 16 vCPUs (Intel Xeon).", "ωB97M-V single points on 3 structures in our DFT code, with a search for lower electronic states (128 atoms): 9,505 s on 16 vCPUs (Intel Xeon).", "r²SCAN+rVV10 force constants by finite differences in our DFT code, 4 runs (126 to 128 atoms): 836 to 1,519 s each on 16 vCPUs (Intel Xeon).", "r²SCAN+rVV10 force constants by finite differences in our DFT code (2 atoms): 38 s on 8 vCPUs (Intel Xeon)."]}